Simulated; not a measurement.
{"formula": "PbMgCr2O8", "space_group": "P-3m1", "property": "orbital make-up of the electronic states", "method": {"name": "r²SCAN, with Löwdin's projections of the states", "program": "our DFT code", "known_error": "In our tests on 61 crystals, our DFT code and VASP agreed within 0.05 eV on a centre and 1 point on a share nine times in ten, but another choice of orbitals often changes a share by 10 to 60% of itself, and typically moves a centre by 0.1 eV, or by 0.3 for an early metal's d and 0.7 for a metal's p."}, "notes": ["Our DFT code projects the states on free atoms' orbitals, made orthogonal by Löwdin's method, and our own script averages over energy, so counts and shares are approximate.", "A shell's centre is the mean energy of the middle 80% of its filled states, over all its element's atoms, and its marks are the means around their 10% and 90% points. Its count includes its share of the bonds, so a formally empty shell has one too.", "What a shell has below the lowest energy that is counted, as in the 2s bands of N, O and F, is left out, so its count can be short.", "Energies are from the valence-band top, and states are counted down to −12 eV, or −17 for Pb 6s. A shell may have gaps between its marks, so its centre is a mean and needn't be a level. Weight in a distant band can pull a mark far out, and the centre too.", "The shares of the highest filled and the lowest empty state are means over any states that are degenerate with them. Those within 0.3 eV can differ, since a flatter band nearby can outweigh that state.", "The rest of the states lies in shells that aren't named, such as most elements' outer s, or in no orbital, as between the atoms. Most metals' empty p shells aren't projected on, so their neighbours' counts and shares take in part of that weight.", "These states are calculated without spin–orbit coupling, which would split Pb 6p.", "The remaining notes are on the crystal's structure and ground state.", "In a chromate or an alkali metal's vanadate, the gap in r²SCAN can be too wide, as four were by 15 to 23% in our tests.", "With spin–orbit coupling a gap in r²SCAN is usually too narrow, so it needn't be nearer the real one than the gap without."], "values": {"filled_shells": {"Pb 6s": {"electrons_per_atom": 1.9, "centre_eV": -5.18, "lower_mark_eV": -6.8, "upper_mark_eV": -0.8}, "Pb 6p": {"electrons_per_atom": 0.7, "centre_eV": -3.33, "lower_mark_eV": -4.7, "upper_mark_eV": -1.3}, "Cr 3d": {"electrons_per_atom": 3.9, "centre_eV": -3.76, "lower_mark_eV": -4.6, "upper_mark_eV": -2.5}, "O 2p": {"electrons_per_atom": 4.8, "centre_eV": -2.22, "lower_mark_eV": -4.3, "upper_mark_eV": -0.5}}, "shares_within_0.3_eV_of_the_valence_band_top_percent": {"O 2p": 94, "Pb 6s": 4, "Cr 3d": 1, "the rest": 1}, "shares_within_0.3_eV_of_the_conduction_band_bottom_percent": {"Cr 3d": 53, "O 2p": 29, "Pb 6p": 13, "the rest": 4}, "shares_of_the_highest_filled_state_percent": {"O 2p": 100}, "shares_of_the_lowest_empty_state_percent": {"Cr 3d": 55, "O 2p": 24, "Pb 6p": 17, "the rest": 4}}, "structure": {"cell": {"a": 5.457, "c": 6.786}, "sites": [["Pb", "1a", 0, 0, 0], ["Mg", "1b", 0, 0, 0.5], ["Cr", "2d", "1/3", "2/3", 0.2308], ["O", "2d", "1/3", "2/3", 0.9932], ["O", "6i", 0.1676, 0.8324, 0.3063]], "relaxed_in": "r²SCAN", "starting_structure": "a calculated one from the Alexandria database"}, "ground_state": {"method": "r²SCAN", "program": "our DFT code", "energy_above_hull_meV_per_atom": 24, "magnetic_order": "none"}, "run_times": {"this_property": ["Our DFT code, r²SCAN single point with density of states (12 atoms, 144 k-points, 1,152-point k-mesh for the density of states): 5 s on 16 vCPUs (AMD EPYC)."]}}